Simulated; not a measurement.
{"formula": "Be", "space_group": "P6_3/mmc", "property": "relaxed structure and ground state", "method": {"name": "LDA", "program": "dft", "in_general": "The crystal is relaxed with density functional theory in a plane-wave PAW code, using LDA, the local density approximation, with spin. DFT starts from a learned potential's guess (PET-MAD or PET-OMat) where that lies near the starting structure, and from the starting structure too where the guess goes far. A few collinear magnetic orders are tried wherever a moment survives, and the relaxation keeps the starting symmetry unless such an order lowers it. All this is at 0 K, for perfectly ordered crystals, without zero-point energy, spin–orbit coupling, a Hubbard U or long-range dispersion forces."}, "values": {"volume_Å3_per_atom": 7.55, "density_g_per_cm3": 1.98, "formation_energy_eV_per_atom": 0.0, "band_gap_eV": 0.0, "magnetic_order": "none"}, "structure": {"cell": {"a": 2.228, "c": 3.512}, "sites": [["Be", "2c", "1/3", "2/3", 0.25]], "relaxed_in": "LDA", "starting_structure": "a measured one from the Crystallography Open Database", "before_relaxation": {"space_group": "P6_3/mmc", "cell": {"a": 2.285, "c": 3.584}, "sites": [["Be", "2c", "1/3", "2/3", 0.25]]}}, "measured": ["Measured at an unlisted temperature: a = 2.285 Å and c = 3.584 Å (Acta Crystallographica, Section B 40, 169, 1984; COD 9017314). The relaxed volume is 6.8% smaller."], "notes_on_the_results": {"notes": ["Relaxed Be: space group P6_3/mmc, 2 atoms in the primitive cell, 7.55 Å³ per atom, 1.98 g/cm³", "Neighbours: Be has 12 Be (6 at 2.18 and 6 at 2.23 Å) [anticuboctahedron].", "Formation energy: 0.000 eV per atom, from hcp Be (space group P6_3/mmc).", "Magnetism: no moments survive from a start with parallel spins.", "Band gap (LDA): none, so it is a metal. The density of states at the Fermi level, averaged over about 0.1 eV, is 0.06 per eV per atom."]}, "run_times": {"this_calculation": ["LDA single point (2 atoms, 700 k-points, spin-polarised): 1 s on 4 vCPUs (AMD EPYC).", "LDA relaxation, 2 runs (2 atoms, 5 steps): 4 s (6,776 k-points) and 11 s (17,100 k-points) on 4 vCPUs.", "LDA single point with band energies (2 atoms, 3,564 k-points, bands at 874 k-points): 3 s on 4 vCPUs (Intel Xeon).", "Together these used 76 vCPU-seconds."]}}